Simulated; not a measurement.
{"material": "amorphous Ge₆Te₆₀Se₃₄", "nominal_atomic_percent": {"Ge": 6.0, "Se": 34.0, "Te": 60.0}, "how_its_cells_were_made": "A learned potential (a NEP) cooled 6 melts of about 100 atoms (starting temperature 1200 K) at 0.7 K/ps, under 0.3 GPa, and another, PET-MAD, annealed them. VASP, in r²SCAN+rVV10 without spin, then relaxed each glass's atoms and volume at 0 K. The melts were cooled under a load, which was chosen to bring six trial glasses near their measured densities. So fast a quench leaves more disorder than a real glass has, and the composition may really crystallise or unmix.", "cell": "Number 2 of 6. One cell's values scatter about the glass's.", "atoms_in_the_cell": {"Ge": 6, "Se": 34, "Te": 60}, "structure": {"method": "A learned potential's quench, last relaxed in r²SCAN+rVV10 by our DFT code.", "cubic_cell_side_angstrom": 15.089, "positions_angstrom": {"Ge": [[6.03, 6.64, 9.21], [5.86, 14.81, 10.16], [6.13, 14.25, 3.06], [5.83, 14.37, 6.71], [8.64, 1.01, 8.17], [5.01, 2.29, 12.46]], "Se": [[4.3, 12.55, 6.89], [10.97, 1.17, 8.54], [0.49, 14.06, 4.09], [4.11, 3.25, 10.43], [10.52, 7.47, 4.71], [2.47, 2.81, 4.62], [5.06, 6.72, 11.42], [0.06, 11.13, 7.0], [3.32, 7.07, 6.23], [7.65, 4.99, 9.82], [7.89, 2.69, 6.63], [3.72, 3.22, 14.32], [8.09, 13.93, 7.35], [4.23, 12.88, 3.08], [5.86, 0.79, 4.84], [6.61, 12.54, 10.01], [5.77, 10.5, 13.1], [2.93, 10.74, 0.39], [6.81, 8.79, 8.77], [10.56, 9.53, 10.04], [8.08, 13.08, 3.34], [9.86, 4.75, 12.83], [4.52, 0.46, 8.31], [3.18, 5.31, 11.07], [7.61, 1.33, 10.31], [4.87, 11.41, 11.14], [13.39, 7.39, 0.19], [13.82, 3.99, 12.66], [5.96, 0.7, 1.21], [4.07, 5.63, 1.75], [7.13, 2.8, 13.19], [4.66, 15.0, 12.22], [7.81, 7.53, 14.63], [9.19, 1.08, 0.74]], "Te": [[8.73, 8.19, 6.87], [12.47, 1.83, 12.38], [0.8, 3.76, 2.94], [1.41, 7.69, 7.96], [13.08, 13.22, 12.74], [0.76, 7.97, 0.84], [14.38, 8.88, 12.05], [4.63, 5.27, 7.48], [11.18, 12.19, 7.45], [2.42, 10.03, 4.45], [5.48, 5.6, 3.83], [12.85, 6.06, 2.37], [3.53, 8.97, 2.14], [10.66, 6.95, 11.63], [0.17, 13.7, 6.61], [12.64, 11.12, 4.95], [8.14, 8.13, 12.18], [14.29, 10.15, 2.73], [14.71, 4.53, 10.25], [8.69, 10.68, 5.79], [10.71, 2.93, 10.53], [14.6, 1.35, 9.45], [9.06, 4.65, 7.74], [0.35, 1.44, 14.43], [12.72, 10.65, 9.16], [1.34, 13.0, 10.71], [9.4, 3.5, 1.57], [1.99, 8.55, 11.97], [10.6, 13.35, 10.72], [2.06, 6.58, 13.93], [1.71, 0.63, 10.96], [8.45, 13.0, 14.27], [9.49, 14.93, 12.72], [11.89, 11.31, 14.33], [2.12, 14.49, 15.04], [12.73, 4.56, 7.49], [0.32, 4.67, 6.86], [1.89, 10.29, 8.78], [1.05, 1.97, 7.11], [7.59, 7.18, 3.07], [14.5, 7.17, 4.24], [13.68, 7.18, 9.97], [10.0, 8.32, 0.63], [2.94, 15.0, 4.15], [3.51, 1.42, 1.58], [5.83, 4.52, 15.06], [11.29, 4.46, 14.96], [11.62, 4.05, 4.98], [4.7, 10.18, 6.05], [9.45, 11.0, 11.99], [5.1, 12.04, 15.05], [0.66, 12.31, 13.34], [13.8, 12.33, 1.14], [10.69, 14.98, 4.27], [12.77, 1.53, 5.03], [11.23, 14.81, 1.59], [14.24, 1.82, 1.87], [9.19, 10.77, 1.57], [12.47, 8.43, 5.91], [7.09, 9.99, 3.42]]}}, "density": {"method": "The volume that VASP's r²SCAN+rVV10 gave after the learned potential's quench.", "known_error": "It was about 4% under the measured density in 32 chalcogenide glasses and films.", "g_per_cm3": 5.21}, "thermal_conductivity": {"method": "Calculated by the harmonic theory of Allen and Feldman, in r²SCAN+rVV10 without spin, by our plane-wave PAW DFT code. That relaxed the cell's atoms again at its volume, to 0.003 eV/Å, and found its force constants by perturbation theory, at 300 eV and Γ. They were interpolated to 4×4×4 wavevectors. The long-ranged forces of the Born charges are left out in this cell, where the filled and empty levels at that k-point, which may be a defect's, lie within 0.5 eV, and the levels there are smeared by 0.05 eV. A mode's diffusivity sums its couplings to the others by the heat flux, and we gave that sum's delta function a Gaussian's standard deviation of 0.28 meV, which is four spacings of the lower half of the modes. The modes have Bose–Einstein statistics, and the structure is frozen at every temperature. Anharmonicity, the long free paths of sound waves, any electrons' heat and a film's interfaces are left out.", "known_error": "It usually reads low, and it failed its check on changes. For about 35 chalcogenide glasses and films at room temperature, it gave a median of about 0.75 of the measured value, and 0.6 to 1.15 for eight in ten. Most bulk selenides read about 0.7, as did Ge₂Sb₂Te₅, the best-measured film, while one laboratory's films and two Te-rich glasses mostly read high. It followed the changes among bulk Ge–Ga–Se glasses, but among like tellurides it did worse than assuming none. Other temperatures are unchecked, and many such glasses soften or crystallise below 600 K.", "at_300_k_w_per_m_k": 0.133, "along_x_y_and_z_at_300_k_w_per_m_k": [0.116, 0.13, 0.154], "by_temperature_w_per_m_k": {"100 K": 0.126, "150 K": 0.131, "200 K": 0.132, "250 K": 0.133, "300 K": 0.133, "400 K": 0.134, "500 K": 0.134, "600 K": 0.134}}, "run_times": ["r²SCAN+rVV10 relaxation, perturbation theory and Allen–Feldman sums in our DFT code (100 atoms): 2,888 s on 16 vCPUs (AMD EPYC)."]}